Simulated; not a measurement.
{"formula": "LaCoN3", "space_group": "Cmmm", "property": "Bader charges", "method": {"name": "r²SCAN, with Bader's analysis of the density", "program": "our DFT code", "known_error": "In our tests on over 100 crystals, our DFT code's and VASP's mean charges of an element differed by 0.01 e in the median, and by about 0.3 e at most, in perchlorates, where our DFT code's match a calculation with all the electrons."}, "notes": ["Sites are numbered by element in the order of the structure's list, and are given only where an element's atoms differ by 0.05 e or more.", "A Bader charge is not an oxidation state: in a salt it's usually smaller, and in an alloy it also counts how the atoms share the space.", "Our own script averages the atoms' charges, and gives any maximum of the density on a bond between two like atoms of a non-metal or metalloid to those atoms.", "Electrons between the atoms, as in an electride, count as an atom's unless the density has a maximum there.", "The remaining notes are on the crystal's structure and ground state.", "r²SCAN can give a metal moments that are too large, or that the real one lacks, and can choose the wrong order.", "r²SCAN puts the magnetic metals Cr, Fe and Co too low in energy beside many of their compounds, so this crystal's energy above the hull may be too high."], "caution": "The crystal's structure or ground state is in some doubt; see the notes after the results.", "structure": {"cell": {"a": 5.486, "b": 13.352, "c": 3.526}, "sites": [["La", "4i", 0, 0.1582, 0], ["Co", "4j", 0, 0.3525, 0.5], ["N", "4f", 0.25, 0.25, 0.5], ["N", "8q", 0.2241, 0.4543, 0.5]], "relaxed_in": "r²SCAN", "starting_structure": "a calculated one from the Alexandria database"}, "values": {"mean_charges_e": {"La": 1.85, "Co": 0.78, "N": -0.88}, "charges_of_unlike_sites_e": {"N1": -1.51, "N2": -0.56}, "mean_basin_volumes_Å3": {"La": 18.7, "Co": 11.9, "N": 11.3}}, "ground_state": {"method": "r²SCAN", "program": "our DFT code", "energy_above_hull_meV_per_atom": 63, "magnetic_order": "antiferromagnetic"}, "notes_on_the_results": {"notes": ["The remaining notes are on the crystal's structure and ground state.", "Another structure of this formula, one from the Materials Project in space group C2/m, lies 27 meV per atom below the crystal.", "The ground state's bands, in r²SCAN, touch or overlap only slightly, and that functional can close a real gap."]}, "run_times": {"this_property": ["Our DFT code, r²SCAN single point with Bader charges (20 atoms, 360 k-points, spin-polarised): 45 s on 16 vCPUs (Intel Xeon)."]}}